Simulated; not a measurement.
{"reaction": "PH2F → PH + HF", "what": "Reductive elimination of H–F from fluorophosphine, in the gas", "about": "Each species is calculated as one uncharged molecule in vacuum, in its lowest form found, whatever its form in a real solid, liquid or vapour. Molecules are chosen to fill series, and some have never been made.", "series": ["Reductive elimination of H–F from MH2F, in the gas", "Reductive elimination of H–X from PH2X, in the gas"], "method": {"program": "The DFT code, in Gaussian basis sets, with all electrons and scalar relativity (X2C).", "structures": "Shapes, conformers and spins were searched with the learned potential OrbMol-v2. The lowest few of each spin were then relaxed in PBE0-D3(BJ), which also gave the harmonic vibrations. That used x2c-TZVPPall on C and H, and the energies' basis on other atoms.", "energies": "Single points on those structures, each with a search for lower electronic states, in x2c-TZVPPall (quadruple zeta from K on) with added diffuse functions, and with no counterpoise correction. Open shells are unrestricted, and so is a singlet where that lowers it. Each species has the spin that is lowest in ωB97M-V, which is the main method. ωB97M(2) is a double hybrid.", "CCSD(T)": "On restricted Hartree–Fock orbitals, in x2c-TZVPPall, plus MP2's change on going to x2c-QZVPPall with added diffuse functions. Hf to Hg instead have cc-pwCVTZ-PP and cc-pwCVQZ-PP, with core potentials. The valence is correlated, with any shells just under it, and the rest is frozen. It isn't extrapolated to a complete basis.", "thermal_terms": "An ideal gas at 1 bar, of rigid rotors with PBE0-D3(BJ)'s unscaled harmonic vibrations. The entropy of modes under about 100 cm⁻¹ is damped by Grimme's formula. Only one conformer counts, so entropies and free energies of floppy molecules are rough. All the methods share these terms, and the spin–orbit shift.", "charges_and_bond_orders": "Intrinsic charges and spin populations come from the DFT code's own form of intrinsic atomic orbitals, and bond orders are Wiberg–Mayer indices in similar orbitals.", "spin_orbit_coupling": "Only degenerate radicals' first-order lowering is counted, from their PBE0 orbitals, or for a free atom from the DFT code's built-in PBE atom."}, "check_against_measurements": "This reaction counts as unchecked, as the check had too few cases like it. On 16 measured enthalpies of reductive elimination (of H2, CH4, SiH4 or a halogen, mostly from groups 13 and 14), ωB97M-V is off by a mean of 11 kJ/mol (3.7%), and passes the marks that were set beforehand.", "check_of_the_search": "Of 139 random reactions that were searched again, with 2.5 times the effort and other random starts, 0 of 263 species and 2 of 32 saddles came out over 4 kJ/mol lower. The largest fall in a barrier was 41 kJ/mol (13%). The reaction enthalpies moved by a mean of 0.1 kJ/mol (0.04%). That leaves out 1 whose repeat hadn't ended.", "doubts": ["Some of these results are doubtful; see the notes after them."], "products_less_reactants": {"enthalpy_at_298_K_kJ_per_mol": {"ωB97M-V": 231.7, "PBE0-D3(BJ)": 212.9, "r²SCAN-D4": 214.4, "ωB97M(2)": 222.1, "CCSD(T)": 209.4}, "agreement": "The 5 values agree on its sign. They span 22 kJ/mol, or 10% of ωB97M-V's.", "its_parts_kJ_per_mol": {"ωB97M-V electronic energy": 237.0, "spin–orbit shift": 0.0, "PBE0-D3(BJ) zero-point energy": -12.2, "heating to 298 K": 7.0}, "PBE0-D3(BJ)_entropy_at_298_K_J_per_mol_K": 126, "ωB97M-V_Gibbs_energy_at_1_bar_kJ_per_mol": {"298 K": 194, "500 K": 168, "700 K": 141}, "D3(BJ)_dispersion's_part_of_PBE0's_value_kJ_per_mol": 2.1}, "barrier": {"path": "One step, in the reactant's spin, in which a hydrogen moves from the centre to the ligand, which leaves. No other mechanism was searched, and one may be faster. No saddle in the product's spin was searched, nor the crossing to it, so the real rate may be higher or lower by powers of ten.", "search": "It's the lowest found in 16 tries with the learned potential OrbMol-v2, refined in PBE0-D3(BJ). It was followed downhill to both sides in PBE0-D3(BJ) too.", "check_against_measurements": "This reaction counts as unchecked, as the check had too few cases like it. A check on 9 measured activation energies (of β-hydride elimination from alkyls of B, Al and Ga, and of the decay of SiH4, Si2H6 and GeH4) missed its marks, as only 5 gave a saddle in PBE0. With ωB97M-V added for such saddles, 9 of the same cases give one, and ωB97M-V is off by a mean of 10 kJ/mol (6.3%), and most on Si2H6, whose saddle lies under its products. Its changes between like molecules are 83% off, and too few are clear for a verdict.", "notes": ["The saddle is a singlet, and leads to products of that spin or to their complex. Reaching the triplet product needs a change of spin, and a saddle in that spin may lie lower."], "from_the_separate_reactants_to_the_saddle_without_tunnelling": {"enthalpy_at_298_K_kJ_per_mol": {"ωB97M-V": 305.8, "PBE0-D3(BJ)": 304.3, "r²SCAN-D4": 299.9, "ωB97M(2)": 309.8, "CCSD(T)": 309.8}, "agreement": "The 5 values agree on its sign. They span 10 kJ/mol, or 3% of ωB97M-V's.", "its_parts_kJ_per_mol": {"ωB97M-V electronic energy": 318.3, "spin–orbit shift": 0.0, "PBE0-D3(BJ) zero-point energy": -13.3, "heating to 298 K": 0.8}, "PBE0-D3(BJ)_entropy_at_298_K_J_per_mol_K": 12, "ωB97M-V_Gibbs_energy_at_1_bar_kJ_per_mol": {"298 K": 302, "500 K": 300, "700 K": 297}, "D3(BJ)_dispersion's_part_of_PBE0's_value_kJ_per_mol": 0.0}, "saddle_in_PBE0-D3(BJ)": {"imaginary_wavenumber_cm⁻¹": 1163, "breaking": [{"bond": "P–H", "length_Å": 1.689, "order": 0.44}, {"bond": "P–F", "length_Å": 2.041, "order": 0.48}], "forming": [{"bond": "F–H", "length_Å": 1.082, "order": 0.42}], "moving_hydrogen's_intrinsic_charge_e": 0.37, "centre's_intrinsic_charge_e": 0.07, "atoms_Å": "P 0.000 0.000 0.000; H 1.192 -1.035 0.601; H 0.691 1.125 0.529; F 0.711 -1.096 1.568"}}, "rates": {"method": "Transition-state theory for this one path, with no tunnelling or recrossing. It's capped where the step or its reverse would outrun the collisions of hard spheres 5 Å across. No saddle in the product's spin was searched, nor the crossing to it, so the real rate may be higher or lower by powers of ten. It's the forward rate alone, in the high-pressure limit, so a small molecule at a reactor's pressure can be far slower, and a surface far faster. The rates aren't checked against measurements, and an error of 10 kJ/mol changes one 8-fold at 300 °C. The methods share their entropies, whose error can be tenfold too, and isn't in the spread.", "200 °C": {"log10_of_the_rate_per_s": {"ωB97M-V": -20.1, "PBE0-D3(BJ)": -20.0, "r²SCAN-D4": -19.5, "ωB97M(2)": -20.6, "CCSD(T)": -20.6}, "spread_across_methods_in_powers_of_ten": 1.1, "in_ωB97M-V": {"set_by": "the saddle", "ΔH_kJ_per_mol": 306, "log10_of_the_prefactor_of_exp(−ΔH/RT)_per_s": 13.7}}, "300 °C": {"log10_of_the_rate_per_s": {"ωB97M-V": -14.2, "PBE0-D3(BJ)": -14.0, "r²SCAN-D4": -13.6, "ωB97M(2)": -14.5, "CCSD(T)": -14.5}, "spread_across_methods_in_powers_of_ten": 0.9, "in_ωB97M-V": {"set_by": "the saddle", "ΔH_kJ_per_mol": 306, "log10_of_the_prefactor_of_exp(−ΔH/RT)_per_s": 13.8}}, "400 °C": {"log10_of_the_rate_per_s": {"ωB97M-V": -9.9, "PBE0-D3(BJ)": -9.8, "r²SCAN-D4": -9.5, "ωB97M(2)": -10.2, "CCSD(T)": -10.2}, "spread_across_methods_in_powers_of_ten": 0.8, "in_ωB97M-V": {"set_by": "the saddle", "ΔH_kJ_per_mol": 306, "log10_of_the_prefactor_of_exp(−ΔH/RT)_per_s": 13.8}}}, "species": [{"species": "PH2F", "name": "fluorophosphine", "formula": "H2FP", "spin": "singlet", "starts_relaxed": {"by the learned potential": 16, "by DFT, until clearly higher": 3}, "in_PBE0-D3(BJ)": {"bonds_to_the_centre": [{"ligand": "H", "count": 2, "distances_Å": {"P–H": 1.425}, "bond_order": 0.96, "relaxed_force_constant_N_per_m": 320, "ligand's_intrinsic_charge_e": -0.02}, {"ligand": "F", "count": 1, "distances_Å": {"P–F": 1.608}, "bond_order": 0.71, "relaxed_force_constant_N_per_m": 463, "ligand's_intrinsic_charge_e": -0.53}], "angles_degrees": {"F–P–H": [98], "H–P–H": [91]}, "centre's_charge_e": {"intrinsic": 0.57, "Bader": 1.85}, "dipole_moment_D": 1.32, "highest_filled_level_eV": -7.88, "orbital_gap_eV": 6.89, "zero_point_energy_kJ_per_mol": 51.2, "entropy_at_298_K_J_per_mol_K": 244, "strongest_harmonic_infrared_bands_[cm⁻¹,km/mol]": [[816, 127], [970, 20], [1119, 18], [2360, 71], [2370, 89]], "atoms_Å": "P 0.000 0.000 0.000; H 1.243 -0.574 -0.396; H 0.607 1.276 0.189; F 0.020 -0.478 1.536"}}, {"species": "PH", "name": "phosphorus monohydride", "formula": "HP", "spin": "triplet", "⟨S²⟩_in_ωB97M-V": 2.004, "spins_tried": ["singlet", "triplet"], "starts_relaxed": {"by the learned potential": 18, "by DFT, until clearly higher": 2}, "in_PBE0-D3(BJ)": {"bonds_to_the_centre": [{"ligand": "H", "count": 1, "distances_Å": {"P–H": 1.427}, "bond_order": 1.0, "relaxed_force_constant_N_per_m": 323, "ligand's_intrinsic_charge_e": 0.02}], "centre's_charge_e": {"intrinsic": -0.02, "Bader": 0.52}, "centre's_intrinsic_spin_population": 2.04, "dipole_moment_D": 0.44, "highest_filled_level_eV": -7.4, "orbital_gap_eV": 4.52, "zero_point_energy_kJ_per_mol": 14.2, "entropy_at_298_K_J_per_mol_K": 196, "strongest_harmonic_infrared_bands_[cm⁻¹,km/mol]": [[2372, 63]], "atoms_Å": "P 0.000 0.000 0.000; H -0.622 0.498 1.184"}}, {"species": "HF", "name": "hydrogen fluoride", "formula": "HF", "smiles": "F", "spin": "singlet"}], "notes_on_the_results": {"doubts": ["The DFT code warned of the saddle in ωB97M-V (changed spin), so that method's value is less sure.", "The DFT code warned of the saddle in ωB97M(2) (changed spin), so that method's value is less sure.", "The DFT code warned of the saddle in r²SCAN-D4 (changed spin, unstable start), so that method's value is less sure."]}, "run_times": ["search over shapes, conformers and spins, with the learned potential OrbMol-v2, 3 runs (2 to 4 atoms): 10 to 26 s each on 4 vCPUs (AMD EPYC).", "PBE0-D3(BJ) relaxations and vibrations, in the DFT code, 3 runs (2 to 4 atoms): 4 to 9 s each on 4 vCPUs (AMD EPYC).", "single points in four functionals, with PBE0's charges and bond orders, in the DFT code, 4 runs (2 to 4 atoms): 8 to 42 s each on 4 vCPUs (AMD EPYC).", "CCSD(T) in a triple-zeta basis, and MP2 in a quadruple-zeta one, in the DFT code, 4 runs (2 to 4 atoms): 3 to 10 s each on 4 vCPUs (AMD EPYC).", "search for the saddle point, with the learned potential OrbMol-v2 (4 atoms): 39 s on 4 vCPUs (AMD EPYC).", "PBE0-D3(BJ) saddle search and vibrations, in the DFT code (4 atoms): 68 s on 4 vCPUs (AMD EPYC)."]}